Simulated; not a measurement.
{"formula": "MgCd7Te8", "space_group": "F-43m", "property": "surface energy and band edges", "of": {"face": "(1 0 0)", "termination": "half a plane of Cd, with 4 Te at 1.64 Å beneath it as cut"}, "method": {"name": "r²SCAN+rVV10 on a slab, with HSE06 for the band edges that are marked so", "program": "dft", "known_error": "In our tests on ten faces, ionisation energies were on average 0.4 eV off in HSE06 and 0.8 in r²SCAN, and up to 1.1 and 1.7 too low (MgO), and seven faces' affinities 0.3 and 0.4 eV off on average, and up to 0.9 and 1.2; the surface energy is untested."}, "notes": ["The cut leaves half of one plane on each side, and a face that ends in a whole plane can have very different values.", "The cut breaks 9.4 Cd–Te (2.82 Å) bonds per nm², for the two new faces together.", "The slab is bare and stoichiometric. A learned potential (PET-OMat) chose its cut and starting positions, from which r²SCAN+rVV10 relaxed it, with its middle held. A reconstruction may have been missed.", "The remaining notes are on the crystal's structure and ground state.", "The gap in r²SCAN+rVV10 is typically 20 to 30% too narrow, by our tests.", "With spin–orbit coupling a gap in r²SCAN+rVV10 is usually too narrow, so it needn't be nearer the real one than the gap without."], "caution": "Some of these results are doubtful; see the notes after them.", "values": {"surface_energy_J_per_m2": 0.45, "ionisation_energy_eV": 5.42, "electron_affinity_eV": 4.05, "ionisation_energy_hse06_eV": 5.62, "electron_affinity_hse06_eV": 3.86, "gap_at_face_eV": 1.37, "tensile_surface_stress_averaged_over_directions_N_per_m": 0.1, "outer_atoms_move_out_from_slab_middle_A": {"Cd": -1.51}}, "structure": {"cell": {"a": 13.013}, "sites": [["Mg", "4a", 0, 0, 0], ["Cd", "4b", 0.5, 0.5, 0.5], ["Cd", "24g", 0.0007, 0.25, 0.25], ["Te", "16e", 0.1236, 0.1236, 0.1236], ["Te", "16e", 0.625, 0.625, 0.625]], "relaxed_in": "r²SCAN+rVV10", "starting_structure": "an ordered model of a disordered alloy, made by putting other elements into a structure from the Materials Project or the Crystallography Open Database and relaxing it with the learned potential PET-OMat", "slab": {"atoms": 48, "thickness_A": 19.5, "surface_cell": {"a": 9.2, "b": 9.2, "gamma": 90.0}}}, "ground_state": {"method": "r²SCAN+rVV10", "program": "dft", "energy_above_hull_meV_per_atom": 1, "magnetic_order": "none"}, "notes_on_the_results": {"notes": ["Relaxing moves Cd atoms by up to 1.5 Å, so the values are of a face that has rearranged, and may no longer end as it was cut.", "The values leave out spin–orbit coupling, which takes the crystal's gap from 1.37 to 1.11 eV, and can move both band edges.", "The remaining notes are on the crystal's structure and ground state.", "The ground state's band edges weren't searched for again with spin–orbit coupling, so its gap with that may be too wide."]}, "run_times": {"this_property": ["The learned potential PET-OMat, first guess at the structure, which DFT may not use (16 atoms): 8 s on 4 vCPUs (Intel Xeon).", "The learned potential PET-OMat, screening and relaxations of candidate slabs, 4 runs (at most 128 atoms): from 54 s (1 face) to 3.6 min (7 faces) on 16 vCPUs, summing to 7.0 min.", "r²SCAN+rVV10 single point, 26 runs: from 15 s (32 atoms, 9 k-points, cell with vacuum) to 11 min (96 atoms, 20 k-points, cell with vacuum) on 16 vCPUs, summing to 67 min.", "r²SCAN+rVV10 single point, 4 runs: from 26 s (16 atoms, 36 k-points) to 63 s (16 atoms, 72 k-points) on 4 vCPUs (AMD EPYC), summing to 2.6 min.", "r²SCAN+rVV10 relaxation in a fixed cell, 10 runs (4 k-points, cell with vacuum): from 45 s (48 atoms, 4 steps) to 6.0 min (96 atoms, 7 steps) on 16 vCPUs, summing to 25 min.", "r²SCAN+rVV10 single point with band energies, 5 runs (cell with vacuum): from 48 s (48 atoms, 9 k-points, bands at 8 k-points) to 11 min (96 atoms, 6 k-points, bands at 14 k-points) on 16 vCPUs, summing to 30 min.", "r²SCAN+rVV10 single point with band energies, 2 runs (16 atoms, bands at 1 k-point): 10 s (16 k-points) and 14 s (3×3×3 k-mesh) on 4 vCPUs (AMD EPYC).", "HSE06 single point (16 atoms, 3×3×3 k-mesh): 21 s on 16 vCPUs (AMD EPYC).", "HSE06 single point, 3 runs (cell with vacuum): from 15 min (32 atoms, 4 k-points) to 43 min (48 atoms, 2 k-points) on 16 vCPUs (AMD EPYC), summing to 85 min.", "HSE06 single point (64 atoms, 4 k-points, cell with vacuum): 4.8 h on 32 vCPUs (Intel Xeon).", "HSE06 single point, out of memory (64 atoms, 4 k-points, cell with vacuum): 19 s on 16 vCPUs (AMD EPYC).", "Together these used 213 vCPU-hours.", "These runs were for 8 cuts of its faces together."]}}